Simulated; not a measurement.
{"formula": "CaAs2O6", "space_group": "C2/c", "property": "refractive index and optical absorption", "method": {"name": "r²SCAN by independent particles, moved to HSE06's gap, without excitons, local fields, phonons or spin–orbit coupling", "program": "dft", "known_error": "In our tests on 54 crystals with direct gaps over 1.2 eV, it missed the refractive index measured below the gap by 3% on average, while Abbe numbers were about a quarter too high, and absorption near the edge was often only half the measured."}, "notes": ["The remaining notes are on the crystal's structure and ground state.", "The gap in r²SCAN is typically 20 to 30% too narrow, by our tests."], "values": {"refractive_index_at_long_wavelengths": 1.81, "electronic_permittivity": 3.28, "refractive_index_at_589_nm": 1.83, "refractive_index_at_589_nm_by_polarisation": {"at 21° from a": 1.8, "along b": 1.84, "at 23° from c": 1.86}, "birefringence_at_long_wavelengths": 0.055, "birefringence_at_589_nm": 0.057, "abbe_number": 51, "onset_of_direct_absorption_at_1_per_μm_eV": 5.09, "onset_above_band_gap_eV": 0.2, "onset_of_direct_absorption_at_10_per_μm_eV": 6.33, "direct_absorption_at_589_nm_per_μm": 0, "efficiency_of_an_ideal_solar_cell_0.5_μm_thick_by_direct_absorption_percent": 0.0}, "measured": ["Measured on CaAs2O6 (P-31m): refractive index 1.635 (at 589 nm, greatest principal value).", "Measured on CaAs2O6 (P-31m): refractive index 1.629 (at 589 nm, least principal value)."], "structure": {"cell": {"a": 7.088, "b": 17.163, "c": 4.909, "beta": 133.75}, "sites": [["Ca", "4e", 0, 0.1519, 0.25], ["As", "4e", 0, 0.5347, 0.25], ["As", "4e", 0, 0.6932, 0.25], ["O", "8f", 0.1767, 0.2675, 0.1775], ["O", "8f", 0.2002, 0.3813, 0.8175], ["O", "8f", 0.1996, 0.4662, 0.2597]], "relaxed_in": "r²SCAN", "starting_structure": "a guess, made by putting other elements into another crystal's structure, and relaxing or resizing it with learned potentials"}, "ground_state": {"method": "r²SCAN", "program": "dft", "energy_above_hull_meV_per_atom": 80, "magnetic_order": "none"}, "notes_on_the_results": {"notes": ["Every transition is moved up by 1.18 eV, which makes the least direct gap 4.89 eV, as in HSE06. That is also its band gap.", "The transition across r²SCAN's least direct gap, at Γ, is weak: its Kane energy 2|p|²/m is 0.85 eV, as a mean over polarisations. The first transition at that point whose mean Kane energy is 1 eV or more lies 0.89 eV higher.", "Some polarisation reaches 1 per μm at 4.92 eV, and at 5.88 eV all of them do, a spread of 0.97 eV. The first polarisation lies at 4° from a and the last at 30° from c, 80° apart.", "Up to 12 eV, the mean ε₂, smoothed by 0.1 eV, has a peak of 5.4 at 10.7 eV.", "The onsets share the error of HSE06's gap. In our tests on crystals other than halides to which it gave 4 to 6 eV, HSE06 missed 14 measured band gaps by 0.4 eV on average, nearly always too narrow, and 28 edges of absorption by as much, either way.", "The remaining notes are on the crystal's structure and ground state.", "The crystal lies 80 meV per atom above another structure of this formula, one from the Materials Project in space group P-31m."]}, "run_times": {"this_property": ["HSE06 single point with band energies (18 atoms, 32 k-points, bands at 1 k-point): 21 s on 16 vCPUs (Intel Xeon).", "r²SCAN single point with independent-particle optics (18 atoms, 72 k-points, 136 bands, k·p interpolation between the k-points): 64 s on 4 vCPUs (AMD EPYC).", "r²SCAN single point with independent-particle optics (18 atoms, 72 k-points, 1 k-point for the optics, 40 empty bands): 21 s on 4 vCPUs (AMD EPYC).", "Together these used 11 vCPU-minutes."]}}